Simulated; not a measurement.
{"formula": "La6AuSn2", "space_group": "P-62m", "property": "orbital make-up of the electronic states", "method": {"name": "r²SCAN, with Löwdin's projections of the states", "program": "our DFT code", "known_error": "In our tests on 61 crystals, our DFT code and VASP agreed within 0.05 eV on a centre and 1 point on a share nine times in ten, but another choice of orbitals often changes a share by 10 to 60% of itself, and typically moves a centre by 0.1 eV, or by 0.3 for an early metal's d and 0.7 for a metal's p."}, "notes": ["Our DFT code projects the states on free atoms' orbitals, made orthogonal by Löwdin's method, and our own script averages over energy, so counts and shares are approximate.", "A shell's centre is the mean energy of the middle 80% of its filled states, over all its element's atoms, and its marks are the means around their 10% and 90% points. Its count includes its share of the bonds, so a formally empty shell has one too.", "Energies are from the Fermi level, and states are counted down to −12 eV, or −17 for La 5d, Sn 5s and Sn 5p. A shell may have gaps between its marks, so its centre is a mean and needn't be a level. Weight in a distant band can pull a mark far out, and the centre too.", "Densities of states are of both spins, and are converged to about 5%, except beside narrow peaks and in dips. Those at the Fermi level are averaged over about 0.1 eV, so beside a steep edge they take in its tail.", "The rest of the states lies in shells that aren't named, such as most elements' outer s, or in no orbital, as between the atoms. Most metals' empty p shells aren't projected on, so their neighbours' counts and shares take in part of that weight.", "The d shell of La is wide enough to take in part of the neighbours' states, so its weight in the filled states and at the Fermi level can be too high.", "The f shell of La is empty in the free atom, so its count is mixed in from other states, and its weight in the filled states and at the Fermi level depends much on the projection.", "These states are calculated without spin–orbit coupling, which would split Au 5d and Sn 5p.", "The remaining notes are on the crystal's structure and ground state.", "r²SCAN can give a metal moments that are too large, or that the real one lacks, and can choose the wrong order."], "structure": {"cell": {"a": 8.709, "c": 4.542}, "sites": [["La", "3f", 0.4125, 0, 0], ["La", "3g", 0.7524, 0, 0.5], ["Au", "1a", 0, 0, 0], ["Sn", "2d", "1/3", "2/3", 0.5]], "relaxed_in": "r²SCAN", "starting_structure": "a calculated one from the Alexandria database"}, "values": {"filled_shells": {"La 5d": {"electrons_per_atom": 2.2, "centre_eV": -1.32, "lower_mark_eV": -4.6, "upper_mark_eV": -0.2}, "La 4f": {"electrons_per_atom": 0.1, "centre_eV": -1.02, "lower_mark_eV": -4.1, "upper_mark_eV": -0.2}, "Au 5d": {"electrons_per_atom": 9.4, "centre_eV": -4.89, "lower_mark_eV": -5.1, "upper_mark_eV": -4.7}, "Sn 5s": {"electrons_per_atom": 1.4, "centre_eV": -6.95, "lower_mark_eV": -7.3, "upper_mark_eV": -6.2}, "Sn 5p": {"electrons_per_atom": 2.9, "centre_eV": -1.63, "lower_mark_eV": -2.5, "upper_mark_eV": -0.7}}, "states_at_the_fermi_level_per_eV_per_atom": 0.73, "mean_states_per_eV_per_atom_in_ranges_from_the_fermi_level": {"−1.5 to 0 eV": 0.97, "−0.3 to 0 eV": 0.89, "0 to 0.3 eV": 0.82, "0 to 1.5 eV": 1.25}, "shares_at_the_fermi_level_percent": {"La 5d": 70, "Sn 5p": 9, "La 4f": 8, "Au 5d": 1, "Sn 5s": 1, "the rest": 11}, "states_at_the_fermi_level_per_eV_per_atom_of_its_element": {"La 5d": 0.77, "La 4f": 0.086, "Au 5d": 0.052, "Sn 5s": 0.02, "Sn 5p": 0.29}}, "ground_state": {"method": "r²SCAN", "program": "our DFT code", "energy_above_hull_meV_per_atom": 14, "magnetic_order": "ferromagnetic"}, "notes_on_the_results": {"notes": ["Within 1.5 eV of the Fermi level the density of states, per eV and atom and averaged over about 0.1 eV, is highest (1.96) at +1.40 eV. Within 1.5 eV of the Fermi level it is lowest (0.51) at −1.10 eV."]}, "run_times": {"this_property": ["Our DFT code, r²SCAN single point with density of states (9 atoms, 200 k-points, 1,215-point k-mesh for the density of states, spin-polarised): 80 s on 16 vCPUs (AMD EPYC)."]}}